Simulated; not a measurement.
{"formula": "In2MoO6", "space_group": "P4_2/mnm", "property": "Seebeck coefficient against doping and temperature", "of": {"carriers": "electrons"}, "method": {"name": "Boltzmann equation at a constant relaxation time, on HSE06's bands with spin–orbit coupling, as our own script fitted them to its levels and r²SCAN's", "program": "The DFT code and BoltzTraP2 26.3.1", "known_error": "In our only tests with gaps over 1 eV in r²SCAN, on three oxides and TiCoSb, whose gaps reach 2.2 eV, it fell short of all 14 measured coefficients, typically by a third. Our checks add no k-points between the lines that a note describes, so a value can occasionally be off by several times what they show, above all where many bands cross near an edge, as in a supercell."}, "notes": ["Each mass is that of one parabolic band with as many electrons and the same conductivity or Seebeck coefficient.", "The values without an axis are for grains of all orientations side by side.", "While one sign of carrier conducts, the coefficient depends on how the relaxation time changes with energy, and not on its length. The second set of values has scattering in proportion to the density of states, which in doped crystals missed measurements by more, nearly always falling short, and sometimes had the wrong sign.", "The highest power factor is sought among the dopings of 10¹⁷ to 10²¹ per cm³ that give the coefficient the carriers' own sign, and leave the Fermi level within 0.5 eV of the gap.", "Doping only moves the Fermi level in the static crystal's bands, which is crude at 10²¹ per cm³. Phonon drag and polarons are left out, and whether the crystal can be so doped or so heated isn't calculated.", "The remaining notes are on the crystal's structure and ground state.", "The gap in r²SCAN is typically 20 to 30% too narrow, by our tests."], "values": {"net_doping_per_cm3": [1e+18, 1e+19, 1e+20, 1e+21], "seebeck_coefficient_microvolt_per_K": {"300 K": [-453, -260, -99, -27], "600 K": [-549, -352, -170, -56], "900 K": [-609, -411, -223, -85]}, "seebeck_coefficient_with_scattering_by_density_of_states_microvolt_per_K": {"300 K": [-402, -210, -60, 2], "600 K": [-490, -294, -115, 0], "900 K": [-542, -345, -156, -11]}, "seebeck_coefficient_by_axis_microvolt_per_K": {"a": {"300 K": [-450, -257, -95, -22], "600 K": [-543, -346, -164, -50], "900 K": [-601, -403, -214, -79]}, "c": {"300 K": [-455, -262, -101, -30], "600 K": [-553, -356, -175, -60], "900 K": [-614, -417, -228, -88]}}, "conductivity_over_relaxation_time_1e18_per_ohm_m_s": {"300 K": [0.041, 0.4, 3.8, 26], "600 K": [0.037, 0.37, 3.5, 25], "900 K": [0.033, 0.33, 3.2, 23]}, "conductivity_over_relaxation_time_by_axis_1e18_per_ohm_m_s": {"a": {"300 K": [0.026, 0.26, 2.4, 14], "600 K": [0.023, 0.23, 2.1, 13], "900 K": [0.02, 0.2, 1.9, 12]}, "c": {"300 K": [0.07, 0.69, 6.6, 49], "600 K": [0.065, 0.65, 6.2, 47], "900 K": [0.06, 0.6, 5.8, 43]}}, "fermi_level_above_the_conduction_band_bottom_eV": {"300 K": [-0.07, -0.01, 0.1, 0.38], "600 K": [-0.2, -0.08, 0.07, 0.36], "900 K": [-0.36, -0.17, 0.02, 0.33]}, "conductivity_mass_in_electron_masses": {"300 K": [0.69, 0.7, 0.75, 1.1], "600 K": [0.76, 0.76, 0.8, 1.1], "900 K": [0.85, 0.85, 0.89, 1.2]}, "seebeck_mass_in_electron_masses": {"300 K": [0.73, 0.73, 0.76, 0.9], "600 K": [0.77, 0.77, 0.79, 0.96], "900 K": [0.82, 0.82, 0.84, 0.99]}, "highest_power_factor_over_relaxation_time_1e10_W_per_m_K2_s": {"300 K": 3.8, "600 K": 11, "900 K": 19}, "doping_at_that_power_factor_per_cm3": {"300 K": 5e+19, "600 K": 2e+20, "900 K": 3e+20}, "seebeck_coefficient_at_that_power_factor_microvolt_per_K": {"300 K": -135, "600 K": -135, "900 K": -140}, "gap_of_these_bands_eV": 2.32}, "structure": {"cell": {"a": 4.815, "c": 9.549}, "sites": [["In", "4e", 0, 0, 0.3354], ["Mo", "2a", 0, 0, 0], ["O", "4f", 0.2827, 0.2827, 0], ["O", "8j", 0.3118, 0.3118, 0.3505]], "relaxed_in": "r²SCAN", "starting_structure": "a calculated one from the Alexandria database"}, "ground_state": {"method": "r²SCAN", "program": "dft", "energy_above_hull_meV_per_atom": 79, "magnetic_order": "none"}, "notes_on_the_results": {"notes": ["The bands are r²SCAN's, corrected by a fit to HSE06's own levels at 36 k-points. Near the edges the fit misses a point that is left out of it by about 3 meV, on average.", "The bands have a gap of 2.32 eV, against a gap of 1.34 eV in r²SCAN with spin–orbit coupling.", "Within 0.3 eV of their bottom, the conduction bands have minima at Γ (one valley).", "The sums count the calculated bands' states within 1.2 eV of the band edges, with BoltzTraP2's limit on the Fermi function's argument (fd._FD_XMAX) set to 60. For the second set, our script finds the mean squared velocity at each energy in bins of 0.005 meV, on up to eight randomly shifted k-meshes.", "BoltzTraP2 interpolated the bands from 239 k-points that symmetry leaves distinct, and misses further points near the edges by about 1 meV. The crystal's lattice planes lie up to 9.5 Å apart, so each k-point near a band edge was put on a line of 12 across the zone, at right angles to those planes. As a check, the sums were repeated with lines of half as many, and with a Fourier series that is smoother from one line to the next, each time with other random shifts. That changes the given tables of Seebeck coefficients and conductivities by 5% or less, with a coefficient's size taken as at least 86 μV/K and at most 500."]}, "run_times": {"this_property": ["r²SCAN+SOC single point with band energies, 4 runs (18 atoms, 75 k-points): from 11 s (bands at 6 k-points) to 23 s (bands at 49 k-points) on 16 vCPUs (AMD EPYC), summing to 67 s.", "Gaussian-process model of a hybrid's correction to the bands, 3 runs: 1 to 2 s each on 4 vCPUs (Intel Xeon), summing to 4 s.", "HSE06+SOC single point with band energies, 2 runs (18 atoms, 18 k-points, light settings): 74 s (bands at 12 k-points) and 1.8 min (bands at 18 k-points) on 16 vCPUs (AMD EPYC).", "r²SCAN+SOC single point with band energies, 2 runs (18 atoms, 75 k-points, bands at 85 k-points): 45 to 52 s each on 16 vCPUs (Intel Xeon).", "BoltzTraP2, band interpolation and Boltzmann transport, 3 runs (18 atoms, 16 bands): from 22 s to 39 s (both of those: 239 irreducible k-points) on 4 vCPUs (AMD EPYC), summing to 84 s.", "BoltzTraP2, band interpolation and search for valleys (18 atoms, 16 bands, 75 irreducible k-points): 2 s on 4 vCPUs (AMD EPYC).", "Together these used 98 vCPU-minutes."]}}